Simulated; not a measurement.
{"property": "core-level binding energies and their shifts (XPS)", "surface": "Ir(111), with a quarter layer of O in fcc hollows (2×2)", "species": "PCl3 (phosphorus trichloride), adsorbed whole. Its P is bonded to 1 Ir of the surface.", "structure_from": "r²SCAN+rVV10 in our DFT code relaxed it, after a search with a learned potential. It's the lowest structure found in which the adsorbate stays whole, but the search also met a lower product of a reaction. In that functional it lies at -2.33 eV from the clean slab and the free adsorbate.", "series": ["Core levels after adsorption of the compounds MCl3 on Ir(111), with a quarter layer of O in fcc hollows (2×2), changing the central atom M"], "slab": "The slab was cut from the bulk crystal, with 4 atomic layers. The lowest 2 are held at the bulk's places. Here its cell has 64 Ir, 4 O, P and 3 Cl in all, on 1.02 nm², which makes 0.98 of the added species per nm².", "definition": "A binding energy is the energy that takes one electron out of that atom's core shell, with the other electrons relaxed and the nuclei held, as in the main line of an X-ray photoelectron spectrum (XPS). It counts from the Fermi level. For a shift from a gas, the clean face's work function is added. A shift is this line less the other, so that a positive one is a higher binding energy. Its initial-state part is the change in the depth of the shell's Kohn–Sham level without a hole, and its final-state part is the rest, which is negative where the hole is better screened. Satellites, multiplets and vibrations are left out.", "method": "Plane-wave PAW DFT in VASP 6.6.1, in r²SCAN, RPBE and PBEsol, all on that one structure, with a cutoff of 450 eV, real-space projectors, Gaussian smearing of 0.15 eV, a shifted 3×3 mesh, and the Coulomb kernel cut off across the vacuum. The PAW files are Ir, O, P_GW and Cl_GW. Each energy is the difference of two self-consistent total energies, with and without the hole (ΔSCF). The hole is spherical and has no spin, and the rest of the core is frozen. The runs have no spin. The electron goes to the Fermi level. Our own classical correction, for a charge and its mirror image with the calculated dipole, takes out the repulsion of the hole's periodic images. Charges are Bader's, from critic2, and count the hole's own. They're only a rough guide to a shift, since a hole makes its atom's basin swell, and the border between two atoms of one element moves easily. So a species' gain of Bader electrons overstates what the hole draws from the slab, most of all where its atom is bonded to the surface. A bond here is a distance within about 0.4 Å of the sum of two covalent radii.", "scale": "The calculation gives only differences, so each functional is made to match one measured line of each element, which no shift depends on: P 2p3/2 at 137.04 eV in PH3 gas (our estimate from the 136.87 eV of Perry et al., 1974, on a later calibration); Cl 2p3/2 at 207.39 eV in HCl gas (as given by Beach, 1985); Ir 4f7/2 at 60.8 eV from the Fermi level in iridium (as given by the X-Ray Data Booklet).", "known_errors": "Our lab check was on faces of metals, clean and with atoms or small molecules. r²SCAN missed 19 measured shifts of the substrate's own top atoms by 0.07 eV on average, or 20% of their mean size (RPBE by 0.06 eV and PBEsol by 0.06 eV), and by 0.1 at most, and had the right sign in 15 of the 15 of 0.2 eV or more. It missed 34 binding energies by 0.20 eV on average, or 0.05% (RPBE by 0.26 eV and PBEsol by 0.27 eV), and by 0.7 at most. In a change of those from one species or surface to another it missed by 0.29 eV, or 23% of the changes' mean size. That met our own marks. It had no case like this one, with such a species on this sort of substrate, so these values' errors may be larger. On the molecules by which we chose the PAW files, r²SCAN's shifts differed on average from those of all-electron PySCF, whose whole core relaxes, by 0.25 eV for P (7%; 6 molecules; 0.10 eV in the final-state part alone) and 0.09 eV for Cl (3%; 7 molecules; 0.03 eV in the final-state part alone). No all-electron calculation has tested the frozen core of Ir. In tests on Al, Cu or Ru, a line moved by 0.02 eV on average and 0.07 at most with the holes twice as far apart, at the same coverage (6 holes, in PBEsol); by 0.01 eV on average and 0.02 at most with a finer k-mesh (6 holes, in PBEsol); by 0.04 eV on average and 0.14 at most with a cutoff of 600 eV and exact projectors (6 holes, in r²SCAN). At the top of a tall species the holes' distance moved one by 0.11 eV. No thicker slab of a metal was tested. No shift of a surface species from a free molecule was checked against measurements, and such a one also has the error of the face's vacuum level. The lines are for this coverage, and include the field of the species in the other cells. In three PBEsol tests outside metals, a quarter of the coverage moved a line by 0.14 to 0.37 eV, or 14 to 27% of the species' change to the vacuum level. A line also depends on its structure: bonds 0.02 Å shorter moved one molecule's Hf 4f by 0.22 eV.", "substrate": {"about": "Its own lines are of a hole in a supercell of 64 atoms of the bulk crystal, at the slab's calculated lattice. The scales' crystals have lattices of their own, so even a pure metal's line can differ a little from the one that sets its scale.", "binding_energy_eV": {"Ir 4f7/2": {"r²SCAN": 60.81, "RPBE": 60.81, "PBEsol": 60.81}}, "clean_face's_work_function_eV": {"r²SCAN": 5.71, "RPBE": 5.47, "PBEsol": 5.73}, "work_function_with_the_species_in_r²SCAN_eV": 5.34}, "lines": [{"line": "P 2p3/2", "atom": "P1", "which_is": "P in PCl3, bonded to 3 Cl, and to Ir of the surface", "atoms_like_it_with_itself": 1, "bond_lengths_ang": {"Cl": [2.04, 2.04, 2.04], "surface Ir": [2.18]}, "height_over_the_clean_face's_outermost_heavy_atom_ang": 1.2, "binding_energy_eV": {"r²SCAN": 132.38, "RPBE": 132.22, "PBEsol": 132.22}, "shifts": [{"from": "free PCl3's P bonded to 3 Cl", "eV": {"r²SCAN": -1.77, "RPBE": -1.94, "PBEsol": -1.78}, "initial-state_part_in_r²SCAN_eV": 1.34, "final-state_part_in_r²SCAN_eV": -3.11}], "in_r²SCAN": {"bader_charge_without_and_with_the_hole_e": [1.8, 0.79], "species'_gain_of_bader_electrons_with_the_hole": 1.01, "correction_for_the_hole's_images_already_included_eV": 0.0}}, {"line": "Cl 2p3/2", "atom": "Cl2", "which_is": "Cl in PCl3, bonded to P", "atoms_like_it_with_itself": 3, "bond_lengths_ang": {"P": [2.04]}, "height_over_the_clean_face's_outermost_heavy_atom_ang": 2.1, "binding_energy_eV": {"r²SCAN": 199.13, "RPBE": 199.1, "PBEsol": 199.09}, "shifts": [{"from": "free PCl3's Cl bonded to P", "eV": {"r²SCAN": -1.55, "RPBE": -1.73, "PBEsol": -1.56}, "initial-state_part_in_r²SCAN_eV": 0.74, "final-state_part_in_r²SCAN_eV": -2.29}], "in_r²SCAN": {"bader_charge_without_and_with_the_hole_e": [-0.53, 0.04], "species'_gain_of_bader_electrons_with_the_hole": 0.65, "correction_for_the_hole's_images_already_included_eV": -0.04}}, {"line": "Ir 4f7/2", "atom": "Ir3", "which_is": "surface Ir bonded to 9 Ir, and to P of the species", "atoms_like_it_with_itself": 1, "bond_lengths_ang": {"Ir": "2.73 to 2.87", "species P": [2.18]}, "height_over_the_clean_face's_outermost_heavy_atom_ang": -1.0, "binding_energy_eV": {"r²SCAN": 60.68, "RPBE": 60.66, "PBEsol": 60.64}, "shifts": [{"from": "the substrate's own line", "eV": {"r²SCAN": -0.13, "RPBE": -0.15, "PBEsol": -0.17}, "initial-state_part_in_r²SCAN_eV": -0.43, "final-state_part_in_r²SCAN_eV": 0.3}], "in_r²SCAN": {"bader_charge_without_and_with_the_hole_e": [-0.15, -0.29], "correction_for_the_hole's_images_already_included_eV": 0.0}}], "agreement_of_the_functionals": {"shifts_whose_sign_they_agree_on": 3, "shifts_whose_sign_they_disagree_on": 0, "their_mean_span": "0.13 eV, or 11% of the shifts' mean size"}, "clean_face's_top_atoms'_binding_energies_in_r²SCAN_eV": ["Ir bonded to O and 9 Ir, 1.2 Å deep: 60.71", "Ir bonded to 9 Ir, 1.3 Å deep: 60.08", "Ir bonded to 12 Ir, 3.4 Å deep: 60.88"], "structure": {"about": "In Å, with z along the outward normal. The atoms with lines are numbered, and the rest of the species and the slab's nearest atoms follow.", "cell_ang": [[10.844, 0.0, 0.0], [-5.422, 9.391, 0.0], [0.0, 0.0, 20.0]], "atoms": ["P1 0.00 0.00 0.00", "Cl2 0.00 1.80 0.94", "Ir3 0.00 0.00 -2.18", "Cl -1.56 -0.90 0.94", "Cl 1.56 -0.90 0.94", "Ir -1.42 -2.32 -2.37", "Ir -2.73 -0.07 -2.37", "Ir 1.41 -2.33 -2.37", "Ir -1.30 2.40 -2.37", "Ir 2.72 -0.06 -2.37", "Ir 1.30 2.39 -2.37", "Ir 0.00 -1.55 -4.59", "Ir -1.34 0.78 -4.60", "Ir 1.35 0.78 -4.59", "O 0.00 -3.15 -1.16", "O -2.73 1.58 -1.16", "O 2.73 1.58 -1.16"]}, "run_times": ["the ground state of a slab in VASP, in PBEsol and then RPBE and then r²SCAN (72 atoms): 2,371 s on 16 vCPUs (Intel Xeon).", "a core hole of a slab in VASP, in PBEsol and then RPBE and then r²SCAN, 3 runs (72 atoms): 2,304 to 2,379 s each on 16 vCPUs (AMD EPYC, Intel Xeon)."]}